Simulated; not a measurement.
{"formula": "MgHg4S5", "space_group": "P3m1", "property": "effective masses", "method": {"name": "r²SCAN+rVV10 without spin–orbit coupling or phonons, as the bare bands' conductivity masses, averaged over each edge's carriers at 300 K", "program": "The DFT code and BoltzTraP2 26.3.1"}, "notes": ["A carrier's mass is the harmonic mean over directions.", "The distance to the next band is the least at one k-point, among the states within 0.1 eV of the edge.", "A density-of-states mass gives the effective density of states at 300 K, and can lie under the conductivity mass where a band isn't parabolic.", "Spin–orbit coupling on its heavy atoms can change the masses markedly.", "Spin–orbit coupling splits a degenerate valence top, and can make the holes' density-of-states mass lighter.", "Values are capped at 50 mₑ. A heavier mass is only rough, and the interpolation's noise can make it far too light.", "The remaining notes are on the crystal's structure and ground state.", "The ground state's two gaps alone don't show whether spin–orbit coupling has inverted the bands."], "caution": "Some of these results are doubtful; see the notes after them.", "structure": {"cell": {"a": 4.138, "c": 33.705}, "sites": [["Mg", "1a", 0, 0, 0], ["Mg", "1a", 0, 0, 0.1949], ["Hg", "1a", 0, 0, 0.3927], ["Hg", "1a", 0, 0, 0.596], ["Hg", "1a", 0, 0, 0.7995], ["Hg", "1b", "1/3", "2/3", 0.0954], ["Hg", "1b", "1/3", "2/3", 0.2905], ["Hg", "1b", "1/3", "2/3", 0.4943], ["Hg", "1b", "1/3", "2/3", 0.6977], ["Hg", "1b", "1/3", "2/3", 0.901], ["S", "1a", 0, 0, 0.1221], ["S", "1a", 0, 0, 0.3169], ["S", "1a", 0, 0, 0.5203], ["S", "1a", 0, 0, 0.7237], ["S", "1a", 0, 0, 0.9272], ["S", "1b", "1/3", "2/3", 0.0196], ["S", "1b", "1/3", "2/3", 0.2145], ["S", "1b", "1/3", "2/3", 0.4185], ["S", "1b", "1/3", "2/3", 0.622], ["S", "1b", "1/3", "2/3", 0.8254]], "relaxed_in": "r²SCAN+rVV10", "starting_structure": "a calculated one from the Alexandria database"}, "values": {"electron_mass_mₑ": 0.067, "electron_masses_by_direction_mₑ": {"in the ab plane": 0.054, "along c": 0.13}, "electron_density_of_states_mass_mₑ": 0.06, "effective_density_of_conduction_states_at_300_K_per_cm3": 3.7e+17, "conduction_bottom_at": "Γ", "distance_to_the_next_conduction_band_eV": 0.51, "hole_mass_mₑ": 1.1, "hole_masses_by_direction_mₑ": {"in the ab plane": 0.72, "along c": "over 50"}, "hole_density_of_states_mass_mₑ": 1.4, "effective_density_of_valence_states_at_300_K_per_cm3": 4.2e+19, "valence_top_at": "Γ", "distance_to_the_next_valence_band_eV": 0.0}, "ground_state": {"method": "r²SCAN+rVV10", "program": "dft", "energy_above_hull_meV_per_atom": 52, "magnetic_order": "none"}, "notes_on_the_results": {"notes": ["Holes, whose edge lies at Γ: 0.72 mₑ in the ab plane and 70 along c, with a harmonic mean of 1.07. Their density-of-states mass, with all bands and valleys, is 1.41 mₑ. Two bands meet at the edge.", "The gap of these bands, 0.18 eV, is well under HSE06's with spin–orbit coupling, 0.72, so a light band's mass is probably too light.", "The remaining notes are on the crystal's structure and ground state.", "In r²SCAN+rVV10, a gap as narrow as this crystal's is often half the real one, or less."], "on_the_method": {"known_error": "These bands' gap is far from HSE06's, which our tests don't cover, and a light band's mass can then be off by a factor of two or more."}}, "run_times": {"this_property": ["r²SCAN+rVV10 single point with band energies, 6 runs (20 atoms, 64 k-points): from 12 s (bands at 18 k-points) to 73 s (bands at 320 k-points) on 16 vCPUs (AMD EPYC), summing to 3.5 min.", "r²SCAN+rVV10 single point with band energies (20 atoms, 64 k-points, bands at 1 k-point): 23 s on 4 vCPUs (AMD EPYC).", "BoltzTraP2, band interpolation and Boltzmann transport (20 atoms, 12 bands, 119 irreducible k-points): 6 s on 4 vCPUs (AMD EPYC).", "Together these used 57 vCPU-minutes."]}}